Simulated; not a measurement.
{"formula": "MgScGaO4", "space_group": "Imma", "property": "point defect", "of": {"defect": "N on O's site", "site": ["O", "8i", 0.2435, 0.25, 0.0031]}, "method": {"name": "DD-RSH-CAM supercell at one k-point, with the atoms held where r²SCAN left them after a search in PBEsol, and corrected for its size", "program": "VASP 6.6.1, with our DFT code for the band gap and the permittivities, and pydefect 0.10.1 for the correction", "known_error": "Four deep acceptors' levels were 0.4 to 1.2 eV deeper than measured."}, "notes": ["Charges from +1 to −1 were calculated, in a supercell of 84 atoms whose images lie 10.3 Å apart. There, at one mean-value k-point, away from Γ, VASP relaxed eleven defect structures with PBEsol, and then, with r²SCAN, the best at each charge that the defect held. A relaxation stops, often at its first step in the second functional, once it is predicted to gain under 4 meV more in the first or 8 meV in the second, and that gain is counted. One that runs out of steps may have up to 50 meV left. The size correction (after Kumagai and Oba) uses a static permittivity of 11.2 to 12.2 by axis. Of two sites it is on the one that is lowest at a charge of −1, by 0.35 eV in PBEsol. Its other charges were started only there, and on another site its levels may differ.", "Each charge's spin was chosen at a k-point that splits degenerate levels, and in PBEsol unless another came close there, so a higher one may be the true one. Only the nearest neighbours are listed, so longer bonds may be left out.", "In our tests on nine oxides of Zn, Cd or main-group metals, DD-RSH-CAM's gap was always wider than the measured one, by 0.7 eV on average. So this gap may be too wide, and levels may lie nearer one edge or both than is given.", "The remaining notes are on the crystal's structure and ground state.", "The gap in r²SCAN is typically 20 to 30% too narrow, by our tests."], "values": {"host_band_gap_eV": 6.42, "stable_charges": [1, 0, -1], "transition_levels": [{"charges": "+1/0", "above_valence_band_eV": 2.55, "below_conduction_band_eV": 3.88}, {"charges": "0/-1", "above_valence_band_eV": 3.57, "below_conduction_band_eV": 2.86}]}, "structure": {"cell": {"a": 5.943, "b": 6.068, "c": 8.454}, "sites": [["Mg", "4c", 0.25, 0.25, 0.25], ["Sc", "4a", 0, 0, 0], ["Ga", "4e", 0, 0.25, 0.6293], ["O", "8h", 0, 0.007, 0.2468], ["O", "8i", 0.2435, 0.25, 0.0031]], "relaxed_in": "r²SCAN", "starting_structure": "a calculated one from the Alexandria database"}, "ground_state": {"method": "r²SCAN", "program": "our DFT code", "energy_above_hull_meV_per_atom": 36, "magnetic_order": "none"}, "notes_on_the_results": {"notes": ["VASP then ran DD-RSH-CAM on three of the defect's structures and on the perfect cell, with the atoms held. Those are the states that were stable in r²SCAN or might become so, and the hybrid hasn't tested any other charge. The valence-band top is the perfect cell's highest level, moved by r²SCAN's step from its k-point to the true top, and the gap of 6.4 eV is DD-RSH-CAM's by our DFT code. DD-RSH-CAM's share of exact exchange falls from 100% at short range to 27% at long range, which is the inverse of the crystal's electronic permittivity, and is half way between at 0.3 Å.", "As the Fermi level rises through the gap, the defect's charge goes from +1 to 0, then −1. (+1/0) lies 2.55 eV above the valence-band top and 3.88 eV below the conduction-band bottom. (0/−1) lies 3.57 eV above the valence-band top and 2.86 eV below the conduction-band bottom.", "Counting from the valence-band top, the study from r²SCAN's energies, in HSE06's gap of 4.8 eV, has (+1/0) at 1.35 eV; (0/−1) at 2.27 eV. That puts (+1/0) 3.43 eV and (0/−1) 2.51 eV below HSE06's conduction-band bottom.", "At a charge of −1, it has 1 Ga at 1.85 Å, 2 Sc at 2.03 Å and 1 Mg at 2.07 Å, where O had 1 Ga at 1.89 Å, 1 Mg at 2.09 Å and 2 Sc at 2.10 Å. At a charge of 0, with one unpaired electron and 82% of the atoms' spin on one N, it has 1 Ga at 1.89 Å, 2 Sc at 2.15 Å and 1 Mg at 2.19 Å, where O had 1 Ga at 1.89 Å, 1 Mg at 2.09 Å and 2 Sc at 2.10 Å. At a charge of +1, with two unpaired electrons and 82% of the atoms' spin on one N, it has 1 Ga at 1.95 Å, 1 Mg at 2.28 Å and 2 Sc at 2.34 Å, where O had 1 Ga at 1.89 Å, 1 Mg at 2.09 Å and 2 Sc at 2.10 Å."]}, "run_times": {"this_property": ["Our DFT code, r²SCAN DFPT permittivity and Born charges with their ground state (14 atoms, 4×4×4 k-mesh, further k-points of its own for the field's response): 10 s on 16 vCPUs (AMD EPYC).", "Our DFT code, RPA@r²SCAN dielectric matrix at one q-point with its ground state (14 atoms, 4 k-points, 636 empty bands, 150 eV screening cutoff): 10 s on 16 vCPUs (Intel Xeon).", "Our DFT code, DD-RSH-CAM single point (14 atoms, 45 k-points): 23 s on 16 vCPUs (Intel Xeon).", "Our DFT code, DD-RSH-CAM's screened stand-in single point with band energies (14 atoms, 45 k-points, bands at 2 k-points): 34 s on 16 vCPUs (Intel Xeon).", "Our DFT code, r²SCAN single point (14 atoms, 4×4×4 k-mesh): 8 s on 4 vCPUs (Intel Xeon).", "Our DFT code, HSE06 single point with band energies (14 atoms, 45 k-points, bands at 2 k-points): 18 s on 16 vCPUs (AMD EPYC).", "Our DFT code, r²SCAN single point with band energies (14 atoms, 5×5×5 k-mesh, bands at 4 k-points): 10 s on 4 vCPUs (Intel Xeon).", "Our DFT code, r²SCAN DFPT Γ-point phonons, permittivity and Born charges with their ground state (14 atoms, 4×4×4 k-mesh, further k-points of its own for the field's response): 21 s on 16 vCPUs (AMD EPYC).", "pydefect, finite-size charge corrections, 12 runs: 1 to 2 s each on 4 vCPUs (AMD EPYC), summing to 19 s.", "Its runs, timed or not, include those on the perfect crystal, and the semilocal search for the defect's structures."]}}